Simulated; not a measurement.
{"formula": "CeRuPO", "space_group": "P4/nmm", "property": "relaxed structure and formation energy", "method": {"name": "r²SCAN", "program": "dft", "known_error": "On compounds other than oxides and halides in our tests, it missed measured formation enthalpies by 0.06 eV per atom and volumes by 1.6% on average."}, "notes": ["A learned potential took the relaxation's first steps, and DFT finished it. No distortion of lower symmetry was looked for, except any that an order of spins or orbitals brings, so the crystal may be unstable against one.", "The hull is built from a list of measured and predicted phases of these elements, in the same method. Most of those were relaxed by a learned potential and then loosely by DFT, which in a few left the potential's cell as it was.", "In our tests the cohesive energies of 22 transition metals missed by 0.4 eV per atom on average, and a compound carries its elements' errors in proportion.", "The states at the Fermi level are averaged over about 0.1 eV.", "The formation energy is relative to fcc Ce, hcp Ru, black P (measured enthalpies usually start from red P or else from white P, which lies higher) and O₂ molecules.", "Our list of phases has no other structure of this formula, so none was compared.", "r²SCAN leaves the 4f electron of trivalent Ce at the Fermi level, which can make an insulator a metal. A partly filled 4f shell has several states in r²SCAN, and a calculation can end in one that is up to 0.1 eV per atom above the lowest.", "r²SCAN can give a metal moments that are too large, or that the real one lacks, and can choose the wrong order.", "The moment on Ce is the spin alone, without the orbital moment, which opposes the spin and is usually larger."], "structure": {"origin_choice": 2, "cell": {"a": 4.004, "c": 8.097}, "sites": [["Ce", "2c", 0.25, 0.25, 0.3502], ["Ru", "2a", 0.75, 0.25, 0], ["P", "2c", 0.25, 0.25, 0.8565], ["O", "2b", 0.75, 0.25, 0.5]], "relaxed_in": "r²SCAN", "before_relaxation": {"source": "a calculated one from the Materials Project", "space_group": "P4/nmm", "origin_choice": 2, "cell": {"a": 4.021, "c": 8.019}, "sites": [["Ce", "2c", 0.25, 0.25, 0.3491], ["Ru", "2a", 0.75, 0.25, 0], ["P", "2c", 0.25, 0.25, 0.853], ["O", "2b", 0.75, 0.25, 0.5]]}}, "values": {"formation_energy_eV_per_atom": -2.23, "energy_above_hull_meV_per_atom": 0, "cohesive_energy_eV_per_atom": 6.35, "band_gap_eV": 0.0, "states_at_fermi_level_per_eV_per_atom": 0.64, "unenhanced_sommerfeld_coefficient_mJ_per_K2_per_mol_of_atoms": 1.5, "density_g_per_cm3": 7.37, "volume_Å3_per_atom": 16.23, "magnetic_order": "ferromagnetic", "kind_of_order_is_decided_in_this_method": true, "net_moment_μB_per_formula_unit": 0.72, "dimensions_of_bonding": 3, "is_polar": false, "nearest_neighbours_Å": {"Ru–P": 2.31, "Ce–O": 2.34}, "neighbours": {"Ce": "4 O at 2.34 Å, 4 P at 3.29 Å and 4 Ru at 3.47 Å [2 more P at 4.00 to 4.10 Å]", "Ru": "4 P at 2.31 Å, 4 Ru at 2.83 Å and 4 Ce at 3.47 Å [RuP₄ tetrahedron, angles 105 to 120°]", "P": "4 Ru at 2.31 Å and 4 Ce at 3.29 Å", "O": "4 Ce at 2.34 Å"}, "shortest_distances_of_other_pairs_Å": {"Ce–Ce": 3.73}, "lowest_mixture_of_other_formulas": [{"formula": "CeRu2P2", "space_group": "I4/mmm", "share_of_atoms": 0.456, "formation_energy_eV_per_atom": -1.115, "structure_is_from": "the Materials Project"}, {"formula": "Ce7O12", "space_group": "R-3", "share_of_atoms": 0.396, "formation_energy_eV_per_atom": -3.749, "structure_is_from": "the Materials Project"}, {"formula": "Ce5Ru19P12", "space_group": "P-62m", "share_of_atoms": 0.094, "formation_energy_eV_per_atom": -0.95, "structure_is_from": "the Materials Project"}, {"formula": "RuP2", "space_group": "Pnnm", "share_of_atoms": 0.055, "formation_energy_eV_per_atom": -0.69, "structure_is_from": "the Materials Project"}], "energy_above_that_mixture_meV_per_atom": -111}, "measured": ["The measured magnetic order of its Ce atoms is ferromagnetic, at 2 K, by magnetisation measurements, on a single crystal (Krellner and Geibel, arXiv:0709.4144, 2007).", "The measured net moment is 0.43 μB per formula unit, the saturation moment along c, smaller than in the basal plane, at 2 K, by magnetisation measurements, on a single crystal (Krellner and Geibel, arXiv:0709.4144, 2007). In Ce the orbital moment opposes the spin and is often the larger, so the measured moment can't be compared with a calculated spin, and any nearness of the two is chance.", "The measured Curie temperature of its Ce atoms is 15 K, by magnetic susceptibility, on a powder (Krellner et al., arXiv:0704.2170, 2007).", "The measured direction of the moments of its Ce atoms is along c, though the saturation moment is larger in the basal plane, at 2 K, from magnetisation curves, on a single crystal (Krellner and Geibel, arXiv:0709.4144, 2007).", "The measured effective moment of the f ion is 2.4 μB, fitted above 150 K, by magnetic susceptibility, on a single crystal (Krellner and Geibel, arXiv:0709.4144, 2007).", "The measured Sommerfeld coefficient is 77 mJ/K² per mole of formula units, in the ferromagnetic state, extrapolated to 0 K, from the heat capacity, on a polycrystal (Krellner et al., arXiv:0704.2170, 2007).", "A real order can be non-collinear, or repeat over a longer distance than any of the few arrangements that are calculated.", "A measured moment includes the orbital part, which a calculation without spin–orbit coupling leaves out.", "Measured: Sommerfeld coefficient 19.2 mJ/(K² mol of atoms) (in the ferromagnetic state, extrapolated to 0 K, from the heat capacity, on a polycrystal).", "Measured: Sommerfeld coefficient 19.2 mJ/(K²·mol of atoms) (ZrCuSiAs type).", "Measured: band gap 0 eV (ZrCuSiAs type, a metal, no gap).", "Measured: saturation moment per atom 0.3 μB (tetragonal ZrCuSiAs type, single crystal, in a saturating field, in the basal plane, magnetization).", "Measured: saturation moment per atom 0.1075 μB (tetragonal ZrCuSiAs type, single crystal, along c, 2 K, SQUID magnetization)."], "notes_on_the_results": {"notes": ["Through its 4 P and 4 O, Ce shares faces with 4 Ce, edges with 4 Ce and 4 Ru, and corners with 4 Ce and 8 Ru. Through its 4 P, Ru shares edges with 4 Ce and 4 Ru, and corners with 8 Ce and 4 Ru (Ru–P–Ru 120°).", "The relaxed crystal is itself among the listed phases, one from the Materials Project, and the Materials Project or the COD lists a sample in its space group."]}, "run_times": {"relaxation_and_ground_state": ["r²SCAN single point, 8 runs (8 atoms): from 15 s (384 k-points, light settings) to 83 s (648 k-points, spin-polarised) on 4 vCPUs (AMD EPYC), summing to 7.0 min.", "r²SCAN single point, 7 runs (spin-polarised): from 17 s (16 atoms, 196 k-points, light settings) to 6.6 min (32 atoms, 216 k-points) on 16 vCPUs (AMD EPYC), summing to 10 min.", "r²SCAN relaxation, 2 runs (spin-polarised): 76 s (8 atoms, 294 k-points, 8 steps) and 7.0 min (32 atoms, 80 k-points, 6 steps) on 16 vCPUs (AMD EPYC).", "r²SCAN single point with band energies (8 atoms, 864 k-points, bands at 160 k-points, spin-polarised): 45 s on 16 vCPUs (AMD EPYC).", "Together these used 5.6 vCPU-hours."]}}